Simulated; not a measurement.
{"formula": "Na4MnTeO6", "space_group": "C2", "property": "refractive index and optical absorption", "method": {"name": "r²SCAN+U by independent particles, moved to HSE06's gap, without excitons, local fields, phonons or spin–orbit coupling", "program": "dft", "known_error": "We have no test on magnets, and in our tests on 54 other crystals with direct gaps over 1.2 eV, it missed the refractive index measured below the gap by 3% on average."}, "notes": ["In a magnet one shift for all transitions is crude, and those within an ion's own shell, which colour many such crystals, are missing. If p, d or f levels of Te form a band edge, spin–orbit coupling mixes them, which can brighten a weak or forbidden transition, though not one that parity forbids, and can shrink the spread between polarisations.", "The onsets share the error of HSE06's gap. In our tests on eight chalcogenides of divalent manganese, HSE06 missed the measured gap by 0.3 eV on average, and was about 1 eV too narrow in the one oxide.", "The remaining notes are on the crystal's structure and ground state.", "In our tests on oxides of divalent Mn or Ni, the gap in r²SCAN with a U was mostly too narrow, by up to 1.8 eV.", "r²SCAN+U can choose the wrong magnetic order, or give one to a crystal that really has none."], "values": {"refractive_index_at_long_wavelengths": 1.75, "electronic_permittivity": 3.07, "refractive_index_at_589_nm": 1.78, "refractive_index_at_589_nm_by_polarisation": {"perpendicular to the ab plane": 1.76, "along b": 1.79, "along a": 1.8}, "birefringence_at_long_wavelengths": 0.037, "birefringence_at_589_nm": 0.043, "abbe_number": null, "onset_of_direct_absorption_at_1_per_μm_eV": 4.02, "onset_above_band_gap_eV": 1.35, "onset_of_direct_absorption_at_10_per_μm_eV": 5.3, "direct_absorption_at_589_nm_per_μm": 0, "efficiency_of_an_ideal_solar_cell_0.5_μm_thick_by_direct_absorption_percent": 1.7}, "structure": {"cell": {"a": 5.565, "b": 9.571, "c": 5.675, "beta": 109.84}, "sites": [["Na", "2a", 0, 0, 0], ["Na", "2a", 0, 0.3207, 0], ["Na", "2a", 0, 0.6647, 0], ["Na", "2b", 0, 0.1614, 0.5], ["Mn", "2b", 0, 0.829, 0.5], ["Te", "2b", 0, 0.4943, 0.5], ["O", "4c", 0.2036, 0.6444, 0.711], ["O", "4c", 0.2184, 0.4867, 0.2954], ["O", "4c", 0.2274, 0.3534, 0.7123]], "relaxed_in": "r²SCAN+U (U = 1.7 eV on Mn)", "starting_structure": "a calculated one from the Open Quantum Materials Database"}, "ground_state": {"method": "r²SCAN+U", "program": "dft", "energy_above_hull_meV_per_atom": 9, "magnetic_order": "antiferromagnetic"}, "notes_on_the_results": {"notes": ["Every transition is moved up by 0.96 eV, which makes the least direct gap 2.73 eV, as in HSE06. The band gap in HSE06 is 2.67 eV, and without phonons nothing is absorbed between the two.", "The transition across r²SCAN+U's least direct gap is weak: its Kane energy 2|p|²/m is 0.02 eV, as a mean over polarisations. That is summed over the 2 transitions within about 0.03 eV of the lowest. The first transition at that point whose mean Kane energy is 1 eV or more lies 1.93 eV higher.", "Direct absorption that is under 1 per μm, but can still matter in a thick piece, begins at the least direct gap of 2.73 eV.", "Some polarisation reaches 1 per μm at 3.72 eV, and at 4.14 eV all of them do, a spread of 0.42 eV. The first polarisation lies at 10° from a and the last along c, 59° apart. In between, the strongest absorption falls back to 0.93 per μm, at 3.88 eV.", "Up to 10 eV, the mean ε₂, smoothed by 0.1 eV, has a peak of 2.0 at 6.6 eV.", "The mean index rises by 0.0244 from 656 to 486 nm, for an Abbe number of 32.1, which doesn't count, since the crystal absorbs at or near those wavelengths.", "Sunlight (AM1.5G) offers 4.3 mA/cm² above the band gap of 2.67 eV, of which a film 500 nm thick on a mirror, with no reflection at its front, absorbs 0.8 by direct transitions. With only the radiative loss of a perfect absorber with that gap, a film's efficiency would be 1.7%."]}, "run_times": {"this_property": ["HSE06 single point with band energies (24 atoms, 36 k-points, bands at 5 k-points, spin-polarised): 2.0 min on 16 vCPUs (Intel Xeon).", "r²SCAN+U single point with independent-particle optics (24 atoms, 147 k-points, 178 bands, k·p interpolation between the k-points, spin-polarised): 2.3 min on 16 vCPUs (Intel Xeon).", "r²SCAN+U single point with independent-particle optics (24 atoms, 147 k-points, 1 k-point for the optics, 43 empty bands, spin-polarised): 71 s on 16 vCPUs (Intel Xeon).", "Together these used 87 vCPU-minutes."]}}